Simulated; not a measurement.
{"formula": "MgHfAuIn", "space_group": "P4mm", "property": "plasma frequency and Fermi velocity", "method": {"name": "r²SCAN", "program": "The DFT code and BoltzTraP2 26.3.1", "known_error": "In our tests on 28 metals, its plasma frequencies missed the measured ones by 13% in the median and were mostly too high, most of all in the magnets Fe and FeSn, at 1.7 and 2.6 times the measured."}, "notes": ["BoltzTraP2 interpolated the bands from 234 irreducible k-points. The sums over the Fermi surface are at 300 K, without spin–orbit coupling. The plasma frequency is Drude's, unscreened. All electrons are taken to have one mean free path λ, which isn't calculated. Correlations that make electrons heavier are left out."], "values": {"plasma_frequency_eV": 4.71, "rms_fermi_velocity_1e5_m_per_s": 5.96, "resistivity_times_mean_free_path_1e-16_ohm_m2": 14.1, "lowest_plasma_frequency_eV": 4.53, "highest_plasma_frequency_eV": 5.06, "resistivity_times_mean_free_path_along_best_axis_1e-16_ohm_m2": 13.9, "resistivity_times_mean_free_path_along_worst_axis_1e-16_ohm_m2": 14.2}, "structure": {"cell": {"a": 3.228, "c": 7.696}, "sites": [["Mg", "1a", 0, 0, 0], ["Hf", "1a", 0, 0, 0.448], ["Au", "1b", 0.5, 0.5, 0.2118], ["In", "1b", 0.5, 0.5, 0.7198]], "relaxed_in": "r²SCAN", "starting_structure": "a calculated one from the Alexandria database"}, "ground_state": {"method": "r²SCAN", "program": "dft", "energy_above_hull_meV_per_atom": 66, "magnetic_order": "none"}, "notes_on_the_results": {"notes": ["The plasma frequency is 4.53 eV in the ab plane and 5.06 along c, with a root mean square of 4.71. On their own k-mesh, these sums have 0.48 states per eV and atom at the Fermi level.", "The resistivity times λ is 14.2 × 10⁻¹⁶ Ω m² in the ab plane and 13.9 along c, with a harmonic mean of 14.1."]}, "run_times": {"this_property": ["r²SCAN single point with band energies, 3 runs (4 atoms, 576 k-points): from 13 s (bands at 98 k-points) to 27 s (bands at 320 k-points) on 4 vCPUs (AMD EPYC), summing to 60 s.", "BoltzTraP2, band interpolation and Boltzmann transport, 2 runs (4 atoms, 3 bands): 8 s (98 irreducible k-points) and 9 s (234 irreducible k-points) on 4 vCPUs.", "Together these used 5.1 vCPU-minutes."]}}